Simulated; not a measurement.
{"formula": "AgPd2Te6", "space_group": "C2/m", "property": "optical response and colour of a metal", "method": {"name": "r²SCAN+rVV10", "program": "dft", "known_error": "In our tests on 21 metals, its reflectance near 633 nm missed the measured one by 4 percentage points in the median, but by 19 to 28 in copper, TiN and AuAl₂, and in an earlier test by 38 in VN."}, "notes": ["The spectrum is that of independent particles, without local fields or spin–orbit coupling. The free electrons' damping isn't calculated, but taken as 0.1 eV. The transitions between bands are smeared by 0.1 eV, and their lifetimes, which would smooth peaks and dips, are left out.", "A reflectance is a flat surface's at normal incidence, and the colour is that of its mirror reflection in daylight. They and ε are means over polarisations. The film is free-standing and has that mean ε, and the sunlight is AM1.5G. The sphere is far smaller than the wavelength, and a value for a range is a mean over photon energy.", "The lowest plasmon is taken as the first energy at which ε₁ rises through zero with an ε₂ under 2, or under 5 if that zero is sharp. The strongest peak of energy loss can lie far higher. Over 8 eV ε₁ often grazes zero, so the plasmon can be many eV wide, and another zero could have counted. Its energy hasn't been tested against measurement."], "values": {"unscreened_plasma_energy_of_free_electrons_eV": 3.42, "least_unscreened_plasma_energy_over_polarisations_eV": 1.9, "polarisation_of_plasmon_and_onset": "in the direction in which the crystal conducts best", "lowest_plasmon_eV": 16.22, "interband_onset_eV": null, "reflectance_percent": {"450 nm": 56, "550 nm": 56, "633 nm": 56, "650 nm": 56}, "permittivity_at_633_nm": {"ε1": -4.6, "ε2": 16}, "interband_ε2": {"0.5 eV": 91, "0.75 eV": 51, "1 eV": 32, "1.25 eV": 23, "1.5 eV": 21, "2 eV": 16, "3 eV": 7.2, "5 eV": 5.5}, "plasmonic_quality_−ε1/ε2_at_633_nm": 0.28, "colour_CIELAB": {"L*": 79, "a*": 0, "b*": 0, "C*": 0}, "sunlight_absorbed_by_an_opaque_piece_percent": 41, "daylight_through_a_10_nm_film_percent": 28, "width_of_hyperbolic_range_eV": 0.0, "absorption_of_a_small_sphere_in_water_um2_per_um3": {"400 to 700 nm": 22, "700 to 1350 nm": 5.7}, "mean_interband_ε2_from_800_to_2500_nm": 39}, "structure": {"cell": {"a": 11.33, "b": 4.198, "c": 11.783, "beta": 116.96}, "sites": [["Ag", "2a", 0, 0, 0], ["Pd", "4i", 0.3303, 0, 0.663], ["Te", "4i", 0.1067, 0, 0.4465], ["Te", "4i", 0.24, 0, 0.2297], ["Te", "4i", 0.4338, 0, 0.1311]], "relaxed_in": "r²SCAN+rVV10", "starting_structure": "a calculated one from the Alexandria database"}, "ground_state": {"method": "r²SCAN+rVV10", "program": "dft", "energy_above_hull_meV_per_atom": 82, "magnetic_order": "none"}, "notes_on_the_results": {"notes": ["The free electrons' plasma energy is 3.42 eV (4.6 at 29° from a, 3.3 along b and 1.9 at 56° from c). The plasmon is given for light polarised in the direction in which the crystal conducts best. With the transitions between bands, the lowest plasmon lies at 16.22 eV, where that polarisation's ε₁ rises through zero and ε₂, with the free electrons' part, is 0.66.", "Up to 8 eV, the mean ε₂ of the transitions between bands has a local peak of 6.9 at 6.0 eV. For light polarised in the direction in which the crystal conducts best, the ε₂ of the transitions between bands is already over 1 at 0.3 eV, the lowest energy that is looked at, so no onset is given. A clear window, in which it stays under 1 just above the plasmon, is looked for only where the plasmon lies under 5 eV.", "At 633 nm, by axis, ε is −15 + 20i at 23° from c, −2.3 + 12i along b and 3.1 + 17i at 50° from a. Depending on the polarisation, the reflectance runs from 49 to 69%, a contrast of 20 points.", "Between 0.5 and 5 eV, a small sphere of it in water absorbs with its most prominent peak at 3.90 eV, where its cross-section for each volume is 58 μm² per μm³ and ε is −3.6 + 5.8i for the polarisation that absorbs most. The sphere's plasmon needs ε₁ near −3.5 and a small ε₂.", "From 3.31 eV to 6.34 eV, ε₁ is negative for one polarisation and positive for another, and that is the widest of several such stretches. But to count as hyperbolic it has to be larger in size than ε₂ in both, and no such range is 0.05 eV wide. Within that stretch it comes nearest at 5.70 eV, where ε is −2.9 + 4.1i at 21° from a and 5.0 + 7.1i along b."]}, "run_times": {"this_property": ["r²SCAN+rVV10 single point with independent-particle optics (9 atoms, 288 k-points, 144-point k-mesh for the optics, 156 bands, k·p interpolation between the k-points): 68 s on 16 vCPUs (AMD EPYC)."]}}